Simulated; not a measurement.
{"material": "amorphous SiO₂/largely crystalline HfO₂ with an oxide layer of 75% V and 25% W", "family": "dipole layers between amorphous silica and largely crystalline hafnia", "design": {"dopant": "W", "codopant": "V", "share": 75}, "added_cations_1e14_per_cm2": {"V": 5.44, "W": 1.81}, "method": "Learned potentials made this structure. NEP89 quenched the two films, and PET-MAD relaxed them, and then, with every mass set to 25 u, melted the middle of the stack at 5000 K, held it at 3200 K for 4.5 ps, cooled it to 1400 K in 9 ps and then to 100 K, and relaxed it. r²SCAN at 500 eV (PAW, Γ point, dipole correction) then relaxed it for up to 12 steps, towards 0.12 eV/Å. Atoms tagged 0 stayed where the potentials put them, and those tagged 2 moved as one body. The undoped stacks' and crystalline oxides' values were calculated beforehand in the DFT code, with the same PAW files. A threshold shift is the vacuum step of a blank, which is the same stack with a layer of HfO₂, less this stack's.", "check_against_measurements": "This method missed its check: for six elements, differences between mean shifts were 0.32 V off, where 0.25 was allowed and predicting no change gives 0.44. That supports a large change's direction, and not its size. The other quantities are unchecked. No measured shift was compared for V. No measured shift was compared for W.", "limits": "There is no silicon channel, gate metal or fixed charge, and the layer was put at the interface by hand. The potentials have no explicit long-range electrostatics. PET-MAD's energies favour large dipoles more than r²SCAN's do, so it probably exaggerates differences between layers. The slab's free faces can set its gap. The melt's height is fixed by an assumed volume for each oxide, which the added thickness mostly repeats.", "note": "This is one small glass. Its step scatters from glass to glass by 0.6 to 1.2 V, depending on the layer, so only the mean of many is a prediction. A state's shares are as the DFT code divides it among the atoms, and another division would give other shares.", "zero_of_the_shifts": "The blank only adds HfO₂ to HfO₂, which should shift nothing, yet its vacuum step lies 0.26 ± 0.05 V from that of the stack with no layer, for an unknown cause. So the zero of these shifts is unsure by about that much, and those from the blank were mostly more negative than the measured ones. This layer's mean shift is negative from the blank and positive from the stack with no layer, so the calculation doesn't show which way it moves a threshold.", "threshold_shift_of_all_cells_V": {"mean": -0.19, "standard_error": 0.072, "cells": 119, "mean_from_the_stack_with_no_layer": 0.081}, "r2SCAN": {"vacuum_step_hafnia_less_silica_eV": -2.448, "slab_gap_eV": 1.567, "highest_filled_state_shares": {"Si": 0.01, "O": 0.96, "Hf": 0.01, "W": 0.0, "V": 0.03}, "lowest_empty_state_shares": {"Si": 0.0, "O": 0.24, "Hf": 0.03, "W": 0.0, "V": 0.72}, "threshold_shift_V": 0.366, "largest_force_left_eV_per_angstrom": 0.7, "dopants": {"V": {"effective_coordination_number": 3.89, "oxygen_bond_angstrom": 1.732, "share_of_its_oxygens_on_Si": 0.08, "share_of_its_oxygens_on_Hf": 0.67}, "W": {"effective_coordination_number": 4.14, "oxygen_bond_angstrom": 1.815, "share_of_its_oxygens_on_Si": 0.1, "share_of_its_oxygens_on_Hf": 0.2}}, "Si_O_Si_bridges": 45, "oxygens_on_one_Si": 6, "O_O_bonds": 0}, "structure_from_the_learned_potentials": {"cell_angstrom": [10.5, 10.5, 30.0], "elements": "Si Si Si O O Si O Si O O O O O Si O Si O Si O O O Si O O Si O O O O O Si Si Si O Si Si O Si O O O O Si O Si O O O O O Si Si O O O Si Si O O O Si O O Si O O O O O O O O Hf O O O Hf O O O O O O O O O O O Hf Hf O O O O Hf O Hf Hf Hf Hf Hf O O O O Hf O Hf O Hf Hf O O O O Hf O O Hf O Hf Hf Hf O O Hf Hf O Hf Hf O O O O Hf O O O O O O O O O O O O O O O W V O O V V O V O O O O O O O W O O V O O O V", "tags": "10000010011110101010001000001111110011000001101000111111111011110110100012221221221222211111122111212121121212221121112221122111221221211122122111111111111111111111111111111", "positions_angstrom": [[4.801, 6.202, 12.86], [4.351, 6.326, 8.769], [2.448, 8.462, 7.92], [2.838, 4.144, 6.08], [7.627, 9.33, 5.222], [5.653, 1.527, 7.669], [5.11, 0.786, 8.953], [7.677, 0.293, 5.916], [6.146, 0.677, 6.35], [10.378, 3.439, 12.873], [8.129, 9.054, 14.192], [3.879, 6.125, 10.274], [4.229, 7.669, 12.6], [7.079, 5.138, 6.022], [8.441, 10.234, 11.796], [1.261, 4.443, 6.33], [2.162, 4.159, 10.327], [0.442, 7.311, 6.27], [4.555, 9.307, 10.575], [1.574, 8.473, 6.536], [0.241, 3.421, 5.528], [9.214, 2.897, 5.845], [8.831, 5.408, 12.09], [8.537, 1.519, 5.186], [8.112, 7.9, 5.852], [5.745, 7.101, 8.61], [7.882, 7.853, 7.473], [10.353, 6.924, 7.721], [10.081, 3.803, 10.27], [0.541, 10.467, 11.334], [0.104, 7.568, 9.241], [9.58, 10.215, 10.617], [7.643, 6.328, 11.522], [0.442, 6.185, 10.019], [7.291, 6.694, 8.462], [4.309, 4.074, 6.758], [5.924, 9.588, 12.843], [7.512, 9.247, 12.691], [3.362, 9.729, 8.268], [4.557, 2.524, 7.071], [8.149, 4.062, 5.461], [8.451, 0.153, 7.334], [8.473, 1.536, 8.203], [9.608, 8.702, 9.897], [3.935, 10.436, 9.598], [7.405, 5.312, 7.614], [1.47, 8.424, 9.192], [3.285, 7.091, 7.834], [7.002, 2.208, 8.272], [9.685, 7.836, 5.418], [4.462, 9.204, 12.194], [9.312, 3.882, 11.726], [7.898, 6.388, 9.905], [3.685, 5.019, 12.464], [1.835, 1.768, 12.77], [1.08, 2.816, 13.774], [2.03, 0.503, 11.781], [9.162, 0.93, 9.586], [9.101, 10.042, 16.45], [4.376, 4.826, 8.193], [3.612, 4.616, 10.873], [7.738, 7.825, 12.01], [4.815, 3.574, 10.616], [0.787, 4.639, 9.579], [0.984, 4.418, 7.949], [2.822, 0.82, 10.382], [3.082, 10.007, 12.585], [9.368, 2.627, 7.443], [7.427, 4.198, 18.026], [7.318, 6.586, 5.288], [1.026, 5.926, 5.692], [5.529, 4.662, 5.833], [3.828, 7.881, 19.471], [3.656, 6.305, 22.992], [6.143, 1.059, 24.751], [3.656, 9.804, 22.993], [6.301, 2.609, 20.666], [6.186, 6.305, 22.794], [0.939, 6.301, 22.815], [7.85, 9.961, 19.339], [6.142, 4.556, 24.748], [3.344, 1.051, 24.812], [10.108, 1.389, 21.095], [8.583, 8.053, 24.814], [0.898, 4.552, 24.771], [6.143, 8.062, 24.744], [8.913, 2.798, 23.0], [5.858, 1.284, 11.496], [1.352, 9.803, 20.679], [6.284, 9.688, 20.685], [5.244, 6.186, 19.344], [5.129, 4.434, 21.164], [8.484, 6.104, 19.661], [6.185, 9.812, 22.79], [2.195, 6.302, 24.395], [8.348, 7.844, 17.699], [1.178, 6.33, 20.688], [3.455, 1.3, 19.071], [10.03, 1.05, 23.294], [1.01, 3.06, 20.604], [7.436, 9.803, 24.379], [10.238, 9.991, 19.5], [0.94, 9.803, 22.814], [4.908, 2.798, 19.204], [2.321, 3.126, 18.895], [2.195, 2.801, 24.394], [10.352, 4.695, 21.18], [10.028, 4.55, 23.297], [2.4, 4.544, 20.996], [7.436, 6.303, 24.381], [2.195, 9.802, 24.395], [8.912, 9.801, 22.998], [10.319, 7.97, 21.177], [4.087, 1.798, 14.867], [6.188, 2.801, 22.792], [3.829, 4.581, 19.52], [7.925, 3.06, 11.565], [4.994, 0.901, 20.927], [7.436, 2.799, 24.38], [3.343, 8.052, 24.811], [4.774, 4.555, 23.275], [4.33, 4.002, 14.677], [6.65, 6.123, 20.745], [0.94, 2.796, 22.812], [3.658, 2.804, 22.996], [9.046, 8.216, 19.531], [1.77, 3.368, 16.547], [2.669, 6.217, 19.179], [4.773, 8.056, 23.273], [4.776, 1.054, 23.274], [4.979, 8.116, 21.168], [0.899, 8.054, 24.772], [8.582, 4.549, 24.812], [6.498, 8.865, 16.265], [10.029, 8.052, 23.297], [6.134, 3.972, 15.732], [7.545, 0.906, 21.287], [2.863, 9.776, 19.222], [0.9, 1.054, 24.772], [8.586, 1.049, 24.813], [4.852, 0.622, 17.433], [8.913, 6.302, 23.002], [3.342, 4.554, 24.81], [7.606, 4.205, 20.69], [7.507, 8.009, 20.881], [10.166, 7.557, 15.857], [2.33, 8.016, 20.94], [5.428, 9.186, 18.877], [2.206, 3.87, 14.427], [0.664, 2.253, 15.241], [8.47, 8.543, 15.971], [8.683, 4.39, 19.187], [7.649, 6.446, 15.507], [3.859, 9.648, 15.69], [8.763, 0.85, 20.017], [5.059, 9.112, 17.064], [0.293, 7.096, 18.795], [6.112, 2.83, 11.685], [4.168, 7.747, 17.333], [4.895, 5.901, 14.422], [1.296, 5.387, 16.774], [3.627, 3.894, 16.608], [8.802, 3.895, 15.181], [5.58, 3.219, 13.236], [9.305, 5.359, 17.371], [7.676, 4.772, 16.111], [2.417, 1.337, 17.154], [6.158, 5.843, 11.987], [0.068, 6.448, 17.156], [8.043, 2.155, 19.244], [10.189, 3.538, 18.975], [2.138, 1.234, 20.655], [3.728, 0.79, 16.096]]}, "structure_after_r2SCAN": {"cell_angstrom": [10.5, 10.5, 30.0], "elements": "Si Si Si O O Si O Si O O O O O Si O Si O Si O O O Si O O Si O O O O O Si Si Si O Si Si O Si O O O O Si O Si O O O O O Si Si O O O Si Si O O O Si O O Si O O O O O O O O Hf O O O Hf O O O O O O O O O O O Hf Hf O O O O Hf O Hf Hf Hf Hf Hf O O O O Hf O Hf O Hf Hf O O O O Hf O O Hf O Hf Hf Hf O O Hf Hf O Hf Hf O O O O Hf O O O O O O O O O O O O O O O W V O O V V O V O O O O O O O W O O V O O O V", "tags": "10000010011110101010001000001111110011000001101000111111111011110110100012221221221222211111122111212121121212221121112221122111221221211122122111111111111111111111111111111", "positions_angstrom": [[4.715, 6.13, 12.858], [4.351, 6.326, 8.769], [2.448, 8.462, 7.92], [2.838, 4.144, 6.08], [7.627, 9.33, 5.222], [5.653, 1.527, 7.669], [5.109, 0.8, 8.977], [7.677, 0.293, 5.916], [6.146, 0.677, 6.35], [10.38, 3.412, 12.79], [8.163, 9.135, 14.053], [3.847, 6.112, 10.265], [4.18, 7.604, 12.574], [7.079, 5.138, 6.022], [8.345, 10.212, 11.659], [1.261, 4.443, 6.33], [2.123, 4.114, 10.308], [0.442, 7.311, 6.27], [4.529, 9.286, 10.562], [1.574, 8.473, 6.536], [0.241, 3.421, 5.528], [9.214, 2.897, 5.845], [8.775, 5.357, 12.089], [8.537, 1.519, 5.186], [8.112, 7.9, 5.852], [5.745, 7.101, 8.61], [7.882, 7.853, 7.473], [10.353, 6.924, 7.721], [10.023, 3.796, 10.223], [0.49, 10.359, 11.291], [0.11, 7.546, 9.23], [9.542, 10.17, 10.543], [7.584, 6.28, 11.523], [0.436, 6.17, 10.023], [7.291, 6.694, 8.462], [4.309, 4.074, 6.758], [5.877, 9.522, 12.808], [7.455, 9.234, 12.578], [3.362, 9.729, 8.268], [4.557, 2.524, 7.071], [8.149, 4.062, 5.461], [8.451, 0.153, 7.334], [8.473, 1.536, 8.203], [9.57, 8.661, 9.845], [3.926, 10.435, 9.595], [7.405, 5.312, 7.614], [1.472, 8.409, 9.197], [3.285, 7.091, 7.834], [7.002, 2.208, 8.272], [9.685, 7.836, 5.418], [4.41, 9.132, 12.171], [9.258, 3.851, 11.678], [7.854, 6.337, 9.914], [3.572, 4.99, 12.43], [1.697, 1.564, 12.838], [0.941, 2.672, 13.756], [1.961, 0.386, 11.761], [9.19, 0.931, 9.563], [9.079, 9.813, 16.43], [4.376, 4.826, 8.193], [3.564, 4.599, 10.835], [7.706, 7.782, 11.996], [4.799, 3.576, 10.611], [0.755, 4.625, 9.561], [0.984, 4.418, 7.949], [2.792, 0.783, 10.406], [3.016, 9.906, 12.568], [9.368, 2.627, 7.443], [7.637, 3.613, 17.561], [7.318, 6.586, 5.288], [1.026, 5.926, 5.692], [5.529, 4.662, 5.833], [3.764, 7.358, 19.025], [3.579, 5.73, 22.567], [6.066, 0.483, 24.326], [3.579, 9.229, 22.569], [6.252, 2.104, 20.258], [6.108, 5.73, 22.37], [0.861, 5.726, 22.391], [7.792, 9.389, 18.938], [6.065, 3.981, 24.324], [3.267, 0.476, 24.387], [10.059, 0.79, 20.7], [8.506, 7.478, 24.39], [0.821, 3.976, 24.347], [6.066, 7.486, 24.32], [8.835, 2.223, 22.575], [5.713, 1.31, 11.678], [1.283, 9.23, 20.278], [6.237, 9.104, 20.272], [5.222, 5.64, 18.86], [5.109, 3.892, 20.726], [8.458, 5.524, 19.19], [6.108, 9.237, 22.366], [2.118, 5.727, 23.97], [8.492, 7.298, 17.254], [1.141, 5.763, 20.245], [3.473, 0.706, 18.811], [9.953, 0.474, 22.87], [1.004, 2.501, 20.224], [7.359, 9.228, 23.954], [10.173, 9.424, 19.103], [0.862, 9.228, 22.389], [4.92, 2.249, 18.778], [2.289, 2.407, 18.592], [2.117, 2.225, 23.97], [10.254, 4.078, 20.74], [9.95, 3.974, 22.872], [2.332, 4.006, 20.494], [7.359, 5.727, 23.957], [2.118, 9.227, 23.971], [8.835, 9.226, 22.573], [10.256, 7.403, 20.779], [4.469, 1.704, 14.816], [6.11, 2.226, 22.367], [3.806, 4.059, 18.843], [7.868, 3.022, 11.501], [4.897, 0.34, 20.485], [7.358, 2.224, 23.956], [3.266, 7.477, 24.386], [4.697, 3.979, 22.851], [4.264, 3.942, 14.759], [6.577, 5.523, 20.304], [0.863, 2.221, 22.388], [3.581, 2.228, 22.571], [8.995, 7.651, 19.158], [1.498, 3.045, 16.574], [2.607, 5.702, 18.742], [4.696, 7.481, 22.848], [4.698, 0.479, 22.85], [4.904, 7.541, 20.749], [0.822, 7.478, 24.347], [8.505, 3.974, 24.388], [6.574, 8.464, 16.05], [9.951, 7.477, 22.872], [5.926, 4.056, 15.892], [7.456, 0.384, 20.829], [2.753, 9.232, 18.792], [0.822, 0.479, 24.347], [8.508, 0.474, 24.389], [4.823, 0.108, 17.22], [8.836, 5.726, 22.578], [3.265, 3.978, 24.385], [7.578, 3.632, 20.233], [7.427, 7.406, 20.46], [10.248, 7.477, 15.473], [2.272, 7.45, 20.519], [5.347, 8.66, 18.508], [2.202, 3.492, 14.497], [0.307, 2.23, 15.198], [8.555, 8.385, 15.704], [8.742, 3.84, 18.755], [7.695, 6.183, 14.92], [4.067, 9.402, 15.221], [8.739, 0.272, 19.607], [5.017, 8.695, 16.652], [0.234, 6.593, 18.402], [6.06, 2.854, 11.715], [4.068, 7.358, 16.882], [4.712, 5.857, 14.435], [1.268, 5.207, 16.353], [3.437, 3.757, 16.784], [8.236, 3.485, 14.459], [5.555, 3.402, 13.245], [9.326, 4.91, 16.67], [7.65, 4.569, 15.633], [2.444, 0.989, 16.617], [6.1, 5.804, 12.013], [-0.022, 6.177, 16.686], [8.233, 1.632, 18.809], [10.414, 3.208, 18.37], [2.094, 0.628, 20.36], [3.883, 0.534, 15.769]]}, "run_times": ["melt and quench of 2 cells with the learned potential PET-MAD, 64 runs (173 atoms): 3,516 to 6,441 s each on 4 vCPUs (AMD EPYC).", "r²SCAN relaxation, 128 runs (173 atoms): 107 to 1,546 s each on 16 vCPUs (AMD EPYC, Intel Xeon).", "HSE06 single point, 4 runs (173 atoms): 647 to 3,188 s each on 16 vCPUs (AMD EPYC, Intel Xeon)."]}